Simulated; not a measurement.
{"formula": "Ag3SbS4", "space_group": "I-42m", "property": "Seebeck coefficient against doping and temperature", "of": {"carriers": "electrons"}, "method": {"name": "Boltzmann equation at a constant relaxation time, on r²SCAN's bands with spin–orbit coupling", "program": "The DFT code and BoltzTraP2 26.3.1", "known_error": "In our tests on 18 doped crystals with gaps under 1 eV in r²SCAN, it missed 76 measured coefficients by 24 μV/K in the median, and nine in ten by under 100."}, "notes": ["BoltzTraP2 interpolated the bands from 193 k-points that symmetry leaves distinct, and misses further points near the edges by about 2 meV.", "The undoped values hang on the gap, and the coefficient above all on the assumption that electrons and holes have the same relaxation time. At 300 K they hold only for a perfect crystal, since a real one's defects can outnumber so few carriers. At 300 K the coefficient can be tens of μV/K off, since the sums count no state over 18 kT from the Fermi level.", "Each mass is that of one parabolic band with as many electrons and the same conductivity or Seebeck coefficient. Those are of the electrons alone, and count the undoped crystal's own among them.", "The values without an axis are for grains of all orientations side by side.", "While one sign of carrier conducts, the coefficient depends on how the relaxation time changes with energy, and not on its length. The second set of values has scattering in proportion to the density of states, which in doped crystals missed measurements by more, nearly always falling short, and sometimes had the wrong sign.", "Doping only moves the Fermi level in the static crystal's bands, which is crude at 10²¹ per cm³. Phonon drag and polarons are left out, and whether the crystal can be so doped or so heated isn't calculated.", "The remaining notes are on the crystal's structure and ground state.", "r²SCAN puts Cu's and Ag's filled d levels too high, so such a compound's gap is typically 0.6 to 1.1 eV too narrow, and can close."], "caution": "Some of these results are doubtful; see the notes after them.", "values": {"net_doping_per_cm3": [1e+18, 1e+19, 1e+20, 1e+21], "seebeck_coefficient_microvolt_per_K": {"300 K": [-230, -85, -29, null], "600 K": [-305, -156, -65, null], "900 K": [-184, -199, -108, null]}, "seebeck_coefficient_with_scattering_by_density_of_states_microvolt_per_K": {"300 K": [-169, -37, 4, null], "600 K": [-248, -86, 6, null], "900 K": [-200, -126, -5, null]}, "seebeck_coefficient_by_axis_microvolt_per_K": {"a": {"300 K": [-229, -85, -28, null], "600 K": [-305, -156, -65, null], "900 K": [-185, -199, -111, null]}, "c": {"300 K": [-231, -86, -30, null], "600 K": [-306, -158, -64, null], "900 K": [-182, -199, -101, null]}}, "conductivity_over_relaxation_time_1e18_per_ohm_m_s": {"300 K": [0.2, 1.6, 8.7, null], "600 K": [0.18, 1.4, 8.2, null], "900 K": [0.57, 1.3, 7.3, null]}, "conductivity_over_relaxation_time_by_axis_1e18_per_ohm_m_s": {"a": {"300 K": [0.2, 1.6, 8.6, null], "600 K": [0.18, 1.4, 8.1, null], "900 K": [0.57, 1.3, 7.3, null]}, "c": {"300 K": [0.19, 1.6, 8.9, null], "600 K": [0.18, 1.4, 8.4, null], "900 K": [0.56, 1.3, 7.3, null]}}, "undoped_seebeck_coefficient_microvolt_per_K": {"300 K": -585, "600 K": -262, "900 K": -166}, "undoped_seebeck_coefficient_with_scattering_by_density_of_states_microvolt_per_K": {"300 K": -752, "600 K": -344, "900 K": -210}, "undoped_seebeck_coefficient_by_axis_microvolt_per_K": {"a": {"300 K": -599, "600 K": -267, "900 K": -167}, "c": {"300 K": -557, "600 K": -253, "900 K": -164}}, "undoped_conductivity_over_relaxation_time_1e18_per_ohm_m_s": {"300 K": 0.00021, "600 K": 0.064, "900 K": 0.52}, "undoped_conductivity_over_relaxation_time_by_axis_1e18_per_ohm_m_s": {"a": {"300 K": 0.00021, "600 K": 0.065, "900 K": 0.52}, "c": {"300 K": 0.0002, "600 K": 0.063, "900 K": 0.51}}, "undoped_carriers_of_each_sign_per_cm3": {"300 K": 910000000000000.0, "600 K": 3.4e+17, "900 K": 3.6e+18}, "fermi_level_above_the_conduction_band_bottom_eV": {"300 K": [0.01, 0.11, 0.37, null], "600 K": [-0.06, 0.09, 0.35, null], "900 K": [-0.05, 0.04, 0.31, null]}, "conductivity_mass_in_electron_masses": {"300 K": [0.14, 0.18, 0.33, null], "600 K": [0.18, 0.2, 0.34, null], "900 K": [0.23, 0.24, 0.39, null]}, "seebeck_mass_in_electron_masses": {"300 K": [0.12, 0.14, 0.21, null], "600 K": [0.14, 0.15, 0.24, null], "900 K": [0.17, 0.18, 0.28, null]}, "highest_power_factor_over_relaxation_time_1e10_W_per_m_K2_s": {"300 K": 1.3, "600 K": 6.3, "900 K": 15}, "doping_at_that_power_factor_per_cm3": {"300 K": 4e+18, "600 K": 3e+20, "900 K": 4e+20}, "seebeck_coefficient_at_that_power_factor_microvolt_per_K": {"300 K": -135, "600 K": -65, "900 K": -94}, "with_a_coefficient_of_at_least_100_microvolt_per_K": {"highest_power_factor_over_relaxation_time_1e10_W_per_m_K2_s": {"600 K": 3.5, "900 K": 9.8}, "doping_at_that_power_factor_per_cm3": {"600 K": 2e+19, "900 K": 2e+20}, "seebeck_coefficient_at_that_power_factor_microvolt_per_K": {"600 K": -130, "900 K": -100}}, "gap_of_these_bands_eV": 0.46}, "structure": {"cell": {"a": 5.813, "c": 11.484}, "sites": [["Ag", "2a", 0, 0, 0], ["Ag", "4d", 0, 0.5, 0.25], ["Sb", "2b", 0, 0, 0.5], ["S", "8i", 0.2356, 0.2356, 0.3796]], "relaxed_in": "r²SCAN", "starting_structure": "a calculated one from the Open Quantum Materials Database"}, "ground_state": {"method": "r²SCAN", "program": "dft", "energy_above_hull_meV_per_atom": 14, "magnetic_order": "none"}, "notes_on_the_results": {"notes": ["The undoped crystal's own electrons and holes change the coefficient by 10 μV/K or more up to 10¹⁸ per cm³ at 600 K and up to 10¹⁹ at 900 K, and the second set's often at heavier doping and lower temperature too. Those values hang on the gap, and on giving electrons and holes the same relaxation time. r²SCAN usually makes a gap too narrow. HSE06 gives these bands a gap of 1.16 eV.", "The bands have a gap of 0.46 eV, against a gap of 0.50 eV without spin–orbit coupling.", "Within 0.3 eV of their bottom, the conduction bands have minima at Γ (one valley).", "A null Seebeck coefficient at one doping is where the Fermi level would lie over 0.5 eV beyond the gap, which wasn't calculated.", "The highest power factor is sought among the dopings of 10¹⁷ to 10²¹ per cm³ that give the coefficient the carriers' own sign, and leave the Fermi level within 0.5 eV of the gap. At 600 and 900 K it is still rising at one of those limits. At 600 and 900 K its coefficient is under 100 μV/K in size, so the carriers' own conduction of heat would leave a poor thermoelectric."]}, "run_times": {"this_property": ["r²SCAN+SOC single point with band energies, 3 runs (8 atoms, 5×5×5 k-mesh): from 18 s (bands at 27 k-points) to 29 s (bands at 85 k-points) on 16 vCPUs (AMD EPYC), summing to 74 s.", "r²SCAN+SOC single point with band energies (8 atoms, 5×5×5 k-mesh, bands at 3 k-points): 30 s on 4 vCPUs (AMD EPYC).", "BoltzTraP2, band interpolation and Boltzmann transport (8 atoms, 12 bands, 193 irreducible k-points): 9 s on 4 vCPUs (Intel Xeon).", "BoltzTraP2, band interpolation and search for valleys (8 atoms, 12 bands, 193 irreducible k-points): 9 s on 4 vCPUs (Intel Xeon).", "Together these used 23 vCPU-minutes."]}}